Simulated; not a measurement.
{"formula": "Mg3ZnO4", "space_group": "Pmmm", "property": "elastic stiffness", "method": {"name": "r²SCAN, from the stresses under strains of about 1% with the atoms relaxed, at 0 K", "program": "dft", "known_error": "In our tests of r²SCAN on semiconductors and insulators without moments, the bulk modulus was typically 6% from the measured one (167 crystals), and the shear modulus 4%, mostly too high (57)."}, "notes": ["The constants are the independent ones, in Voigt's notation, with x along a and y in the plane of a and b.", "The first three moduli are a polycrystal's, as Hill's means of Reuss's and Voigt's bounds, and they give the sound speeds and the Debye temperature. The hydrostatic bulk modulus is a single crystal's, in the limit of zero pressure. The minimum conductivity is Cahill's estimate of what vibrations alone would carry in the same solid fully disordered, at high temperature, and isn't the crystal's.", "An elastically stable crystal can still have unstable vibrations.", "The remaining notes are on the crystal's structure and ground state.", "The gap in r²SCAN is typically 20 to 30% too narrow, by our tests."], "structure": {"cell": {"a": 2.988, "b": 4.219, "c": 5.968}, "sites": [["Mg", "1a", 0, 0, 0], ["Mg", "2t", 0.5, 0.5, 0.2501], ["Zn", "1c", 0, 0, 0.5], ["O", "1e", 0, 0.5, 0], ["O", "1g", 0, 0.5, 0.5], ["O", "2s", 0.5, 0, 0.2447]], "relaxed_in": "r²SCAN", "starting_structure": "a calculated one from the Alexandria database"}, "values": {"bulk_modulus_GPa": 173, "shear_modulus_GPa": 116, "young_modulus_GPa": 284, "poisson_ratio": 0.23, "elastically_stable": true, "elastic_constants_GPa": {"C11": 344, "C12": 110, "C13": 64.1, "C22": 297, "C23": 112, "C33": 342, "C44": 138, "C55": 83.9, "C66": 140}, "density_g_per_cm3": 4.47, "hydrostatic_bulk_modulus_GPa": 173, "bulk_modulus_bounds_GPa": [173, 173], "shear_modulus_bounds_GPa": [113, 119], "universal_anisotropy_index": 0.26, "bulk_over_shear_modulus": 1.49, "young_moduli_along_x_y_z_GPa": [302, 237, 298], "linear_compressibilities_along_x_y_z_per_TPa": [1.93, 1.92, 1.93], "longitudinal_sound_speed_km_per_s": 8.56, "transverse_sound_speed_km_per_s": 5.09, "mean_sound_speed_km_per_s": 5.64, "debye_temperature_K": 796, "minimum_lattice_thermal_conductivity_W_per_m_K": 2.3}, "ground_state": {"method": "r²SCAN", "program": "dft", "energy_above_hull_meV_per_atom": 23, "magnetic_order": "none"}, "run_times": {"this_property": ["r²SCAN relaxation in a fixed cell for the elastic constants, 6 runs (8 atoms, 240 k-points): from 11 s (3 steps) to 14 s (4 steps) on 4 vCPUs (AMD EPYC), summing to 75 s."]}}